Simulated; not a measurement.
{"fragment": "SiH3", "formula": "SiH3", "covered_by": "hfac*, 3 in the cell, or 1.6 a nm²", "abbreviations": {"hfac": "hexafluoroacetylacetonate, C5HO2F6"}, "face": "Ir(211)", "about": "Part of a network of reactions for the thermal atomic layer deposition of Ir on itself. The slab was cut from the crystal at rev-vdW-DF2's lattice (a = 3.859 Å), and is 8.5 Å thick, with its lowest 50% of atoms held. It has (111) terraces three atoms wide, between (100) steps. In rev-vdW-DF2's tests of this slab with Cl, CO and an adatom, a finer k-mesh than the energies' moved an energy of adsorption by up to 0.008 eV (0.4%), a wider cell (where the site was the same) by 0.009 eV (0.5%), and more held layers by 0.02 eV (1.2%), where the percentages are of those energies' mean size.", "method": "Plane-wave PAW DFT in our DFT code. rev-vdW-DF2 made the structures and vibrations, from starts that learned potentials proposed, and r²SCAN+rVV10, optB88-vdW and RPBE are single points on those structures. optB88-vdW is close kin to rev-vdW-DF2, so their agreement shows little. RPBE has no dispersion, so it binds large fragments too weakly, to the slab and to each other. A star marks what is adsorbed. Energies are electronic, with no zero-point energy unless they say so. PET-MAD ran with D3 dispersion. The slab is Ir120, with its lowest 60 atoms held, in a cell of 1.82 nm² by 27.5 Å, with a dipole correction. Its k-mesh is 2×2 shifted for structures and 2×2 shifted for energies, which are extrapolated from a Gaussian smearing of 0.2 eV. Each energy had a search for lower electronic states. rev-vdW-DF2's also tested for a magnet, and the other methods have spin only where it found one. In a bond or a structure the slab's atoms are marked (s) and the layer's (l), and z is from the slab's highest atom under the layer alone. Atoms count as bonded within 1.22 times the sum of their covalent radii plus 0.1 Å, and hollows of different stacking aren't told apart. The layer's copies are spectators, and whatever the equation names is added to them. Every structure has that same count, which stay whole on the slab but are arranged anew, and its energy is taken against the layer alone, as its own search arranged it, which needn't be the lowest way. What is added can squeeze the spectators into the rest of a small cell, which can cost more than on a wide face at this coverage. Only a metal atom that is added, bare or in a complex, may bond to spectators, and not if one of its ligands is their like. Any other bond to one counts as another species, and so as another step. Whether such a layer would form, or last at a process's temperature, isn't tested here.", "the_layer_alone_in_rev-vdW-DF2": {"copies_by_their_bonds": {"C to 1 Ir (×2); O to 1 Ir (×2)": 2, "C to 1 Ir (×2); O to 1 Ir": 1}}, "known_errors": ["Against 9 binding energies of H, O and small molecules on Ru, Rh and Ir, derived from measurements, the mean absolute error was 0.33 eV (29% of the mean size) in rev-vdW-DF2, 0.49 (43%) in r²SCAN+rVV10, 0.33 (29%) in optB88-vdW and 0.29 (25%) in RPBE. In rev-vdW-DF2, all of them were too strong. RPBE's error is mostly that of NH₃ and two alkanes, which it binds too weakly or not at all. In rev-vdW-DF2, 7 differences between them of over 0.2 eV (0.61 on average) were 25% off, and 100% had the right sign. So rev-vdW-DF2 missed our pass mark (0.2 eV and 25%, with differences under 50% off and 85% right in sign). Trends between faces are barely tested. No measured case had a halogen, a precursor or a large ligand, or was on Mo or a compound.", "That check is of clean faces. Among spectators only two values were checked, water's binding among O on Ru and CO's barrier to burning among O on Rh (with 0.44 of a layer, against the measured 0.5), and the mean absolute error was 0.18 eV (20% of the mean size) in rev-vdW-DF2, 0.33 (37%) in r²SCAN+rVV10, 0.18 (21%) in optB88-vdW and 0.27 (30%) in RPBE. These are too few for a pass.", "A lower arrangement may exist. A fragment that is no step's reactant has seldom had such a start.", "Of 161 random states and tops on covered faces, a search twice as long from another seed found one lower by over 0.1 eV for 29 (18%), by 1.12 eV at most, and only a higher one for 25. It found one for 1 of the 2 that had none.", "In 14 random cases with no spin in the narrower cells, VASP's r²SCAN+rVV10 gave the saddles' heights over their two ends within 0.008 eV of this program's on average (1.0% of their mean size), and 0.04 eV at worst."], "search": "The learned potential PET-MAD relaxed 56 starts, and then 32 changes to the lowest. Some were set aside, as it broke up (33 starts); it bonded to a spectator (5 starts); a spectator broke up (2 starts). Another learned potential relaxed the lowest again. DFT relaxed 4 of the proposed structures.", "outcome": "No minimum was found in which it and the layer both stay whole, with no bond between them that would count as another species. In rev-vdW-DF2 the lowest of the starts that broke gave SiH2* + H*.", "run_times": ["a search for a fragment's layers with the learned potential PET-MAD (218 atoms): 7,757 s on 16 vCPUs (AMD EPYC).", "anneals by molecular dynamics, and relaxations with a learned potential, and not DFT (162 atoms): 133 s on one shared H100.", "relaxations with a learned potential, and not DFT, 2 runs (162 to 166 atoms): 2 to 3 s each on one shared H100.", "rev-vdW-DF2 relaxation of a slab in our DFT code, 8 runs (162 to 166 atoms): 438 to 817 s each on 16 vCPUs (AMD EPYC).", "rev-vdW-DF2 single point on a slab in our DFT code, with a search for lower electronic states, 3 runs (162 atoms): 148 to 1,115 s each on 16 vCPUs (AMD EPYC, Intel Xeon).", "a search for a fragment's poses with the learned potential PET-MAD (124 atoms): 275 s on 16 vCPUs (Intel Xeon).", "a search for a fragment's poses among spectators with the learned potential PET-MAD (166 atoms): 1,067 s on 16 vCPUs (AMD EPYC).", "r²SCAN+rVV10 single point on a slab in our DFT code, with a search for lower electronic states (162 atoms): 319 s on 16 vCPUs (AMD EPYC).", "optB88-vdW single point on a slab in our DFT code, with a search for lower electronic states (162 atoms): 113 s on 16 vCPUs (AMD EPYC).", "RPBE single point on a slab in our DFT code, with a search for lower electronic states (162 atoms): 130 s on 16 vCPUs (AMD EPYC)."]}